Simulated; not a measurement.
{"material": "amorphous SiO₂ on monolayer MoS₂", "family": "amorphous insulators on monolayer channels", "design": {"channel": "MoS2", "host": "Si", "guest": null, "share": 0.4, "nitrogen": 0}, "what": "one periodic stack of amorphous SiO₂ and monolayer MoS₂, with two interfaces", "formula": "Mo12H8O88S24Si42", "method": "A stack is periodic, with one perfect trigonal prismatic sheet of 12 formula units between the two faces of a film of the insulator. The film was melted and quenched alone by the learned potential PET-MAD, with every mass set to 25 u, and four hydrogens on each face, which extra anions balance (two H₂O in an oxide). Restraints kept it within 21 Å, the anions apart, and each hydrogen on an anion near its face. That potential, with D3's dispersion, laid the sheet on the film and set the stack's height. Then r²SCAN+rVV10 relaxed its atoms for up to about eight steps at Γ, and r²SCAN at one other k-point lined up the sheet and the film's middle by the potentials at their atoms. The insulator's edges are medians over 6 cells of the glass alone, which PET-MAD quenched and r²SCAN relaxed. They are from PBE0 with 1/ε∞ of exact exchange, in one snapshot of PET-MAD's zero-point and 300 K vibrations. The sheet is cut from the 2H crystal, as r²SCAN+rVV10 relaxes that. Its edges are the free sheet's in HSE06, each moved as spin–orbit coupling moves r²SCAN's. The code is our DFT code, but for the crystal, the spin–orbit shifts and the glass's ε∞, which are VASP's.", "check_against_measurements": {"summary": "This method failed its check, against 20 barriers for holes by photoemission on MoS₂ and WS₂ of one or more layers. A change of insulator was 1.31 eV off (root mean square), where 0.5 was allowed and predicting no change gives 1.28. The values were 1.0 eV off, and the worst, one each of TiO₂ and ZnO, 2.5 eV. Three changes of channel on silica were 0.95 eV off, against 0.57. Six conduction edges by internal photoemission were from 0.4 eV too low to 1.4 eV too high. These figures are from before hydrogen was tethered to the anions in the melt. The channel's gap, which the barrier for electrons subtracts, is unchecked, as are the density, the permittivity and the bonds.", "properties": {}}, "caveats": ["The barriers rest on the dipoles of the film's faces, which the potential and the assumed amount of hydrogen set, and the standard errors leave that out. The potential feels no long-range field, and nothing keeps a film unpolarised. So a stack's barriers are for the film's middle, between faces whose own can differ by 2 eV. An insulator that is grown on a sheet may meet it quite differently, and its screening of the sheet's gap isn't included.", "A stack has a gap if r²SCAN gives it over 0.3 eV at its one k-point. The others are averaged in, and the mean is unsound if they are the majority.", "By our own rule, a cell is partly crystallised if its cations' strongest Bragg peak is over half a perfect crystal's. Glassy ones have 0.15 to 0.4 of it, and some lie between.", "The hybrid's gaps of these glasses can miss those of real films by about 2 eV either way. Silica's is 9.9 eV against a measured 8.9 (Afanas'ev and Stesmans, 2000).", "The quick quench leaves defects in some films, such as molecules of water, or silicon with under four anions."], "against_photoemission": "In this design's mean, the insulator's conduction edge over the channel's valence edge is 1.62 eV above one group's measured value. In this design's estimate for four sheets, against channels of more than one layer, the insulator's conduction edge over the channel's valence edge is 1.18 eV above one group's measured value.", "this_stack": {"electron_barrier_ev": null, "hole_barrier_ev": 5.883, "r2scan_gap_at_one_k_point_ev": 2.111}, "mean_of_all_stacks": {"electron_barrier_ev": null, "hole_barrier_ev": 4.207, "percent_with_a_gap": 75.0}, "partly_crystallised": false, "strongest_bragg_peak_of_the_cations": 0.221, "closest_pair_across_without_hydrogen": {"atoms": "S–O", "angstrom": 3.03}, "hydrogens_on_no_anion": 0, "quench_ps": 13.8, "structure_from_learned_potential": {"lattice_angstrom": [[11.0, 0.0, 0.0], [-5.5, 9.526, 0.0], [0.0, 0.0, 27.247]], "sites_fractional": [["Mo", 0.1726, 0.6796, 0.0494], ["S", 0.8395, 0.3463, 0.9932], ["S", 0.8368, 0.3476, 0.1072], ["Mo", 0.3374, 0.0127, 0.0499], ["S", 0.0056, 0.6797, 0.9924], ["S", 0.0062, 0.6801, 0.1059], ["Mo", 0.172, 0.1795, 0.0504], ["S", 0.8375, 0.8477, 0.9931], ["S", 0.8379, 0.8451, 0.107], ["Mo", 0.337, 0.5127, 0.0499], ["S", 0.0042, 0.1819, 0.9955], ["S", 0.0047, 0.1799, 0.1077], ["Mo", 0.5043, 0.8467, 0.05], ["S", 0.1705, 0.5117, 0.9929], ["S", 0.1728, 0.5149, 0.1074], ["Mo", 0.5034, 0.3457, 0.049], ["S", 0.1711, 0.0134, 0.9927], ["S", 0.1709, 0.0121, 0.1071], ["Mo", 0.6704, 0.6796, 0.0496], ["S", 0.3361, 0.3459, 0.9925], ["S", 0.3389, 0.3472, 0.1069], ["Mo", 0.8367, 0.0123, 0.0508], ["S", 0.5033, 0.6796, 0.9928], ["S", 0.504, 0.6798, 0.1068], ["Mo", 0.671, 0.1795, 0.0499], ["S", 0.3394, 0.848, 0.9929], ["S", 0.338, 0.8468, 0.107], ["Mo", 0.838, 0.513, 0.0493], ["S", 0.5036, 0.1782, 0.9925], ["S", 0.5038, 0.1802, 0.1066], ["Mo", 0.0048, 0.8464, 0.0495], ["S", 0.6712, 0.5138, 0.9922], ["S", 0.6692, 0.512, 0.1058], ["Mo", 0.0053, 0.3486, 0.0511], ["S", 0.6716, 0.013, 0.9932], ["S", 0.6698, 0.013, 0.1074], ["O", 0.6964, 0.0046, 0.6162], ["Si", 0.5492, 0.2806, 0.6489], ["Si", 0.5177, 0.3697, 0.5502], ["O", 0.308, 0.0671, 0.7719], ["O", 0.3102, 0.4955, 0.7901], ["O", 0.6786, 0.791, 0.6668], ["O", 0.4175, 0.208, 0.4245], ["O", 0.9322, 0.5392, 0.6194], ["Si", 0.848, 0.5375, 0.6692], ["O", 0.2527, 0.6482, 0.3847], ["Si", 0.0021, 0.6343, 0.4327], ["O", 0.0463, 0.3619, 0.7132], ["O", 0.6635, 0.0297, 0.8039], ["Si", 0.8814, 0.8647, 0.7896], ["O", 0.7877, 0.8979, 0.4322], ["O", 0.522, 0.4114, 0.3552], ["O", 0.0812, 0.2054, 0.6462], ["O", 0.1046, 0.5833, 0.5466], ["O", 0.8459, 0.682, 0.6684], ["Si", 0.8004, 0.86, 0.4882], ["O", 0.779, 0.9067, 0.315], ["Si", 0.1178, 0.5854, 0.8482], ["Si", 0.7322, 0.164, 0.6077], ["Si", 0.48, 0.4847, 0.3112], ["O", 0.6807, 0.4738, 0.5366], ["Si", 0.9004, 0.7309, 0.235], ["O", 0.6307, 0.4649, 0.4425], ["Si", 0.3571, 0.148, 0.478], ["O", 0.4166, 0.4286, 0.5299], ["O", 0.9694, 0.1348, 0.5597], ["Si", 0.1165, 0.1378, 0.8473], ["O", 0.3899, 0.9688, 0.8476], ["O", 0.9865, 0.8871, 0.3568], ["Si", 0.3907, 0.0667, 0.7239], ["Si", 0.3112, 0.7794, 0.6785], ["O", 0.7415, 0.9386, 0.5224], ["O", 0.5488, 0.1108, 0.7378], ["Si", 0.2618, 0.9887, 0.825], ["O", 0.2242, 0.1951, 0.4892], ["O", 0.9757, 0.5919, 0.8635], ["O", 0.3, 0.6876, 0.4783], ["O", 0.9533, 0.6301, 0.3765], ["O", 0.4243, 0.9133, 0.4154], ["O", 0.1565, 0.8205, 0.3124], ["Si", 0.6098, 0.8664, 0.8143], ["O", 0.9703, 0.9258, 0.4993], ["O", 0.2294, 0.0805, 0.8611], ["Si", 0.3606, 0.8137, 0.8609], ["O", 0.4715, 0.2239, 0.52], ["O", 0.3486, 0.8949, 0.2403], ["O", 0.2569, 0.0665, 0.263], ["O", 0.4902, 0.3434, 0.6072], ["O", 0.5971, 0.638, 0.2916], ["O", 0.2046, 0.7196, 0.6322], ["O", 0.1339, 0.8285, 0.8211], ["Si", 0.6365, 0.9118, 0.6659], ["O", 0.416, 0.188, 0.6839], ["Si", 0.8388, 0.1089, 0.5244], ["O", 0.1798, 0.4161, 0.4986], ["O", 0.3563, 0.5019, 0.3376], ["O", 0.5174, 0.7717, 0.3682], ["O", 0.0698, 0.8319, 0.2241], ["Si", 0.8296, 0.0582, 0.4174], ["O", 0.3016, 0.9101, 0.7009], ["O", 0.1485, 0.466, 0.8692], ["O", 0.6906, 0.0515, 0.3945], ["O", 0.8896, 0.6312, 0.4711], ["O", 0.2773, 0.7049, 0.8123], ["O", 0.6748, 0.3292, 0.8978], ["O", 0.9999, 0.0777, 0.8928], ["O", 0.0362, 0.0862, 0.288], ["Si", 0.6905, 0.1134, 0.7533], ["O", 0.0832, 0.2404, 0.8075], ["Si", 0.031, 0.3192, 0.6568], ["O", 0.8841, 0.1557, 0.4671], ["O", 0.4702, 0.839, 0.6613], ["O", 0.8684, 0.2619, 0.6405], ["Si", 0.2026, 0.385, 0.8326], ["O", 0.508, 0.9689, 0.3197], ["Si", 0.3644, 0.6498, 0.3461], ["Si", 0.9597, 0.4146, 0.7476], ["Si", 0.4498, 0.858, 0.2732], ["Si", 0.5416, 0.9313, 0.3741], ["O", 0.9306, 0.9344, 0.6332], ["Si", 0.8369, 0.8212, 0.6759], ["Si", 0.1252, 0.0291, 0.5183], ["O", 0.2406, 0.9915, 0.4947], ["O", 0.8318, 0.5971, 0.1989], ["Si", 0.2097, 0.9011, 0.2592], ["Si", 0.9818, 0.738, 0.8484], ["O", 0.2548, 0.3053, 0.8687], ["Si", 0.2885, 0.7633, 0.4285], ["O", 0.8825, 0.88, 0.7303], ["Si", 0.3425, 0.6453, 0.7697], ["O", 0.3701, 0.4146, 0.4349], ["O", 0.7061, 0.6958, 0.497], ["O", 0.742, 0.8464, 0.8167], ["O", 0.0346, 0.5139, 0.4534], ["O", 0.6006, 0.1829, 0.6212], ["O", 0.2274, 0.7141, 0.894], ["O", 0.0199, 0.9942, 0.8103], ["Si", 0.7286, 0.5644, 0.4864], ["Si", 0.9987, 0.755, 0.336], ["O", 0.1514, 0.7808, 0.4345], ["O", 0.0504, 0.5013, 0.7932], ["Si", 0.1535, 0.5493, 0.4957], ["Si", 0.0265, 0.0815, 0.6065], ["Si", 0.0905, 0.5756, 0.606], ["Si", 0.4871, 0.3786, 0.4122], ["O", 0.9289, 0.5215, 0.7153], ["O", 0.9586, 0.805, 0.8978], ["O", 0.8727, 0.7165, 0.8046], ["O", 0.8881, 0.6799, 0.2918], ["O", 0.6864, 0.4105, 0.6724], ["O", 0.5073, 0.7653, 0.7699], ["O", 0.1449, 0.0602, 0.576], ["O", 0.343, 0.7008, 0.293], ["Si", 0.9424, 0.9968, 0.3332], ["Si", 0.6891, 0.7994, 0.2712], ["O", 0.7996, 0.8009, 0.2308], ["Si", 0.2966, 0.375, 0.4885], ["O", 0.95, 0.1046, 0.3764], ["O", 0.7655, 0.1896, 0.5487], ["O", 0.7136, 0.023, 0.7103], ["O", 0.1244, 0.4543, 0.6224], ["O", 0.5825, 0.8509, 0.2489], ["O", 0.2765, 0.6541, 0.7177], ["O", 0.4295, 0.3714, 0.2669], ["O", 0.8122, 0.2733, 0.7597], ["O", 0.512, 0.8214, 0.864], ["H", 0.4331, 0.4058, 0.2342], ["H", 0.8884, 0.5585, 0.1879], ["H", 0.3524, 0.142, 0.266], ["H", 0.1271, 0.0955, 0.28], ["H", 0.021, 0.1455, 0.9184], ["H", 0.7513, 0.3973, 0.878], ["H", 0.5915, 0.2959, 0.8782], ["H", 0.9672, 0.898, 0.897]]}, "structure_after_r2scan": {"lattice_angstrom": [[11.0, 0.0, 0.0], [-5.5, 9.526, 0.0], [0.0, 0.0, 27.247]], "sites_fractional": [["Mo", 0.1936, 0.717, 0.0497], ["S", 0.8601, 0.3838, 0.9923], ["S", 0.8582, 0.3843, 0.107], ["Mo", 0.3589, 0.0505, 0.0496], ["S", 0.0274, 0.7172, 0.9923], ["S", 0.0264, 0.717, 0.1062], ["Mo", 0.193, 0.2171, 0.0501], ["S", 0.859, 0.8848, 0.9926], ["S", 0.859, 0.8829, 0.107], ["Mo", 0.3591, 0.5502, 0.05], ["S", 0.0262, 0.219, 0.9938], ["S", 0.0262, 0.2173, 0.1075], ["Mo", 0.5263, 0.8842, 0.0497], ["S", 0.1923, 0.5497, 0.9928], ["S", 0.1935, 0.5514, 0.1076], ["Mo", 0.5254, 0.3834, 0.0489], ["S", 0.1923, 0.0507, 0.9921], ["S", 0.1924, 0.0499, 0.1071], ["Mo", 0.6923, 0.7172, 0.0493], ["S", 0.3581, 0.3835, 0.9922], ["S", 0.3603, 0.3837, 0.1071], ["Mo", 0.8588, 0.0505, 0.0502], ["S", 0.5249, 0.7167, 0.9923], ["S", 0.5265, 0.7175, 0.107], ["Mo", 0.6923, 0.2172, 0.0495], ["S", 0.3599, 0.8842, 0.9923], ["S", 0.3597, 0.8842, 0.1069], ["Mo", 0.8587, 0.5504, 0.0491], ["S", 0.5252, 0.216, 0.992], ["S", 0.5256, 0.2175, 0.1067], ["Mo", 0.0259, 0.8839, 0.0495], ["S", 0.6925, 0.5508, 0.9914], ["S", 0.6907, 0.5499, 0.1058], ["Mo", 0.0262, 0.3851, 0.0505], ["S", 0.6931, 0.0507, 0.9923], ["S", 0.692, 0.0508, 0.1072], ["O", 0.69, 0.9942, 0.615], ["Si", 0.5447, 0.2699, 0.6494], ["Si", 0.5099, 0.3576, 0.5511], ["O", 0.301, 0.0606, 0.7728], ["O", 0.3046, 0.4872, 0.7892], ["O", 0.6702, 0.7809, 0.6656], ["O", 0.4107, 0.1966, 0.4247], ["O", 0.9266, 0.5307, 0.619], ["Si", 0.8432, 0.529, 0.6692], ["O", 0.2446, 0.6367, 0.3843], ["Si", 0.9949, 0.6225, 0.4337], ["O", 0.041, 0.3531, 0.7131], ["O", 0.6698, 0.0208, 0.8038], ["Si", 0.8735, 0.8526, 0.7895], ["O", 0.7841, 0.8859, 0.4322], ["O", 0.515, 0.4004, 0.3554], ["O", 0.0781, 0.1979, 0.6455], ["O", 0.1018, 0.577, 0.5469], ["O", 0.839, 0.6727, 0.6675], ["Si", 0.7941, 0.8479, 0.4884], ["O", 0.7731, 0.89, 0.3147], ["Si", 0.1136, 0.5779, 0.8488], ["Si", 0.7277, 0.1543, 0.6071], ["Si", 0.471, 0.4716, 0.311], ["O", 0.6729, 0.462, 0.5374], ["Si", 0.8975, 0.717, 0.2355], ["O", 0.6233, 0.4529, 0.4429], ["Si", 0.35, 0.1373, 0.4782], ["O", 0.4085, 0.4159, 0.5308], ["O", 0.965, 0.1236, 0.5592], ["Si", 0.1069, 0.1289, 0.8474], ["O", 0.3846, 0.9614, 0.847], ["O", 0.9837, 0.877, 0.3577], ["Si", 0.3845, 0.056, 0.7258], ["Si", 0.3049, 0.7718, 0.6789], ["O", 0.7358, 0.9283, 0.522], ["O", 0.5391, 0.0911, 0.7404], ["Si", 0.2553, 0.9813, 0.826], ["O", 0.2164, 0.1838, 0.4894], ["O", 0.9718, 0.5846, 0.8636], ["O", 0.2949, 0.6757, 0.4778], ["O", 0.9459, 0.6186, 0.3778], ["O", 0.4168, 0.9015, 0.4152], ["O", 0.1503, 0.804, 0.314], ["Si", 0.6056, 0.8557, 0.8145], ["O", 0.9635, 0.9116, 0.5002], ["O", 0.2159, 0.0671, 0.8621], ["Si", 0.3556, 0.8067, 0.8606], ["O", 0.4642, 0.2131, 0.5201], ["O", 0.3433, 0.8831, 0.2414], ["O", 0.2561, 0.0543, 0.2708], ["O", 0.4821, 0.3302, 0.6079], ["O", 0.5882, 0.6246, 0.2918], ["O", 0.1987, 0.7117, 0.6324], ["O", 0.1283, 0.8208, 0.8209], ["Si", 0.6298, 0.9032, 0.6652], ["O", 0.4145, 0.1776, 0.6853], ["Si", 0.8345, 0.0985, 0.524], ["O", 0.1735, 0.4056, 0.4995], ["O", 0.3479, 0.4884, 0.3384], ["O", 0.5099, 0.7578, 0.3698], ["O", 0.0664, 0.8269, 0.227], ["Si", 0.8248, 0.0454, 0.4171], ["O", 0.2927, 0.9003, 0.7019], ["O", 0.1456, 0.4585, 0.8686], ["O", 0.6837, 0.0372, 0.3957], ["O", 0.882, 0.6179, 0.4723], ["O", 0.2719, 0.6973, 0.8116], ["O", 0.6849, 0.3422, 0.8934], ["O", 0.9898, 0.0705, 0.8926], ["O", 0.0293, 0.0703, 0.287], ["Si", 0.6866, 0.1028, 0.7535], ["O", 0.0732, 0.232, 0.8073], ["Si", 0.0261, 0.3103, 0.6568], ["O", 0.8803, 0.1438, 0.4666], ["O", 0.4638, 0.8342, 0.6608], ["O", 0.8641, 0.2522, 0.6396], ["Si", 0.1963, 0.3759, 0.8317], ["O", 0.5047, 0.9556, 0.3199], ["Si", 0.3577, 0.6371, 0.3465], ["Si", 0.9542, 0.4058, 0.7478], ["Si", 0.4462, 0.8459, 0.2729], ["Si", 0.5352, 0.9178, 0.3746], ["O", 0.9233, 0.9254, 0.6333], ["Si", 0.8282, 0.8107, 0.6758], ["Si", 0.1181, 0.0166, 0.5189], ["O", 0.2345, 0.981, 0.4951], ["O", 0.8419, 0.5767, 0.2039], ["Si", 0.2061, 0.8897, 0.2616], ["Si", 0.9758, 0.729, 0.8477], ["O", 0.2499, 0.2949, 0.8663], ["Si", 0.2813, 0.7514, 0.4283], ["O", 0.8718, 0.8693, 0.7301], ["Si", 0.3375, 0.6378, 0.7695], ["O", 0.3635, 0.4031, 0.4357], ["O", 0.6985, 0.6837, 0.4971], ["O", 0.7313, 0.8253, 0.8171], ["O", 0.0286, 0.5027, 0.4543], ["O", 0.5967, 0.1742, 0.6206], ["O", 0.2228, 0.7068, 0.8934], ["O", 0.0091, 0.9857, 0.8096], ["Si", 0.7206, 0.5519, 0.487], ["Si", 0.9925, 0.7426, 0.3368], ["O", 0.1445, 0.7687, 0.4358], ["O", 0.044, 0.4927, 0.7933], ["Si", 0.1484, 0.5396, 0.4963], ["Si", 0.0213, 0.0717, 0.6067], ["Si", 0.0854, 0.5673, 0.6063], ["Si", 0.4801, 0.3671, 0.4123], ["O", 0.9263, 0.5142, 0.7147], ["O", 0.9446, 0.7933, 0.8959], ["O", 0.8703, 0.7058, 0.8022], ["O", 0.8805, 0.6703, 0.2932], ["O", 0.6823, 0.401, 0.672], ["O", 0.502, 0.7593, 0.7693], ["O", 0.1395, 0.0488, 0.5765], ["O", 0.3403, 0.689, 0.2932], ["Si", 0.9362, 0.9826, 0.3326], ["Si", 0.6837, 0.7845, 0.2701], ["O", 0.7923, 0.7823, 0.2301], ["Si", 0.2894, 0.3639, 0.4891], ["O", 0.9426, 0.0913, 0.3753], ["O", 0.7621, 0.1805, 0.548], ["O", 0.7092, 0.016, 0.7089], ["O", 0.1187, 0.4455, 0.6223], ["O", 0.5785, 0.8385, 0.2487], ["O", 0.2715, 0.6453, 0.7171], ["O", 0.4174, 0.357, 0.2674], ["O", 0.8045, 0.2649, 0.7577], ["O", 0.5061, 0.8129, 0.8633], ["H", 0.4151, 0.3861, 0.2342], ["H", 0.894, 0.5731, 0.176], ["H", 0.3486, 0.1328, 0.2653], ["H", 0.1222, 0.0832, 0.2802], ["H", 0.0065, 0.1367, 0.9185], ["H", 0.7708, 0.4201, 0.881], ["H", 0.6102, 0.3533, 0.8799], ["H", 0.9537, 0.8864, 0.8967]]}, "definitions": "The barrier for holes is the channel's valence edge less the insulator's, and that for electrons is the insulator's conduction edge less the channel's. By our own rule, the glass's valence edge passes over one filled level for every 20 anions, which in oxides usually puts it 0.2 to 0.7 eV under the highest, and with nitrogen can put it further. Its conduction edge passes over up to as many empty levels that are spread over fewer than ten atoms.", "notes_on_the_results": {"why_null": "The main method's barriers for electrons are left null, as their mean misses the measurements on this pair by over 1 eV. So are any other method's that miss by as much, and any estimate that is made from them. Those for holes share the same line-up and weren't compared, so they're doubtful too."}, "run_times": ["r²SCAN and HSE06 on the channel in our DFT code, 2 runs (3 to 12 atoms): 8 to 30 s each on 16 vCPUs (AMD EPYC, Intel Xeon).", "melt, quench and vibrations of the glass with PET-MAD, 6 runs (117 atoms): 2,438 to 2,602 s each on 4 vCPUs (AMD EPYC).", "r²SCAN relaxation of the glass in our DFT code, 6 runs (117 atoms): 114 to 294 s each on 16 vCPUs (AMD EPYC, Intel Xeon).", "levels of the glass in our DFT code, once with HSE06 and twice with dielectric-dependent PBE0, 6 runs (117 atoms): 205 to 374 s each on 16 vCPUs (AMD EPYC, Intel Xeon).", "melt and quench of the film with PET-MAD, 16 runs (138 atoms): 1,742 to 2,291 s each on 4 vCPUs (AMD EPYC).", "relaxation of the sheet on the film with PET-MAD and D3, 16 runs (174 atoms): 276 to 835 s each on 4 vCPUs (AMD EPYC).", "r²SCAN+rVV10 relaxation of the stack in our DFT code, 16 runs (174 atoms): 51 to 294 s each on 16 vCPUs (AMD EPYC, Intel Xeon)."]}